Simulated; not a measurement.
{"formula": "LaRh2", "space_group": "Fd-3m", "property": "core-level binding energy in X-ray photoemission", "of": {"line": "Rh 3d5/2"}, "method": {"name": "HSE06 without the valence electrons' spin–orbit coupling, with a core electron lifted to the Fermi level on one atom in a supercell of 48 atoms, and the valence electrons relaxed (ΔSCF)", "program": "dft", "known_error": "In our tests without moments, this calculation in HSE06 put 15 measured lines of elements past Ti too low by 0.4 to 2.8 eV, so only differences between one element's crystals should be set against measurements."}, "notes": ["The energies are the calculation's own, with no measured line to set their scale. In the supercell, the DFT code's search for a lower state of the electrons was off. Satellites, vibrations and surfaces are left out."], "structure": {"origin_choice": 2, "cell": {"a": 7.651}, "sites": [["La", "8a", 0.125, 0.125, 0.125], ["Rh", "16d", 0.5, 0.5, 0.5]], "relaxed_in": "r²SCAN", "starting_structure": "a measured one from the Crystallography Open Database"}, "values": {"binding_energy_from_the_fermi_level_eV": 304.69, "counted_from": "the Fermi level"}, "ground_state": {"method": "r²SCAN", "program": "dft", "energy_above_hull_meV_per_atom": 0, "magnetic_order": "none"}, "notes_on_the_results": {"notes": ["The same calculation in plain r²SCAN gives 306.91 eV. Part of that difference is the core's own, and alike in all of the element's crystals."]}, "run_times": {"this_property": ["HSE06 single point (6 atoms, 6×6×6 k-mesh): 20 s on 16 vCPUs (AMD EPYC).", "HSE06 ΔSCF core-level binding energy from a ground state and a spin-polarised core-hole run (48 atoms, 3×3×3 k-mesh): 44 min on 32 vCPUs (Intel Xeon).", "r²SCAN single point (6 atoms, 6×6×6 k-mesh): 2 s on 4 vCPUs (AMD EPYC).", "r²SCAN ΔSCF core-level binding energy from a ground state and a spin-polarised core-hole run (48 atoms, 3×3×3 k-mesh): 2.7 min on 16 vCPUs (AMD EPYC).", "Together these used 24 vCPU-hours."]}}